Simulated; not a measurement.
{"material": "amorphous Sc₀.₉Lu₀.₁O₁.₅ on GaN", "family": "amorphous insulators on GaN and silicon carbide", "design": {"channel": "GaN", "host": "Sc", "guest": "Lu", "share": 0.1, "nitrogen": 0}, "what": "one periodic stack of amorphous Sc₀.₉Lu₀.₁O₁.₅ and GaN(0001), with two interfaces", "formula": "Ga120Lu4Sc40H18N120O75", "method": "Quenched from the melt with the learned potential PET-MAD, and partly relaxed in r²SCAN with the channel's inner planes held. The barriers use this stack's line-up, HSE06 edges for the channel, and dielectric-dependent PBE0 edges for the vibrating glass. The channel is two mirrored halves, whose backs are capped with hydrogen and face each other across a gap.", "check_against_measurements": {"summary": "Barriers for holes were compared with 18 photoemission values from three groups, mostly of simple oxides on GaN. A change of insulator within one group's values was 0.63 eV off, against 1.03 eV for predicting no change, but among the metal oxides alone it was hardly better than predicting no change. Barriers for electrons failed the same check (1.6 eV off, no better than no change), and oxynitrides, the interface's own dipole and the other properties are unchecked.", "properties": {"barrier for holes": {"bar": "missed, with an error in a change of 0.63 eV, where 0.5 was allowed and predicting no change gives 1.03", "least_change_taken_as_resolved": "0.65 eV"}}, "failed": {"barrier for electrons": "an error in a change of 1.63 eV, against a bar of 0.50 and 1.60 for predicting no change"}}, "known_limit": "Against 12 measured cases on GaN and SiC, ten of this method's conduction edges were within about 0.8 eV, as often high as low. MgO's was about 3 eV too low, and that of an oxide of Al and Ti 1.5 eV too high. So a change in the barrier for electrons between insulators was no better than predicting none.", "caveats": ["By our own rule, a cell is partly crystallised if its cations' strongest Bragg peak is over half a perfect crystal's. Glassy ones have 0.15 to 0.4 of it, and some lie between.", "The hybrid's gaps of these glasses can miss those of real films by about 2 eV either way. Silica's is 9.9 eV against a measured 8.9 (Afanas'ev and Stesmans, 2000), and MgO's barriers on GaN are 2.3 eV for holes and 0.1 for electrons, against a measured 1.2 and 2.8 (Supardan and colleagues, 2019)."], "quench_ps": 13.8, "partly_crystallised": false, "strongest_bragg_peak_of_the_cations": 0.353, "barriers_ev": {"electrons": 2.151, "holes": 0.587}, "r2scan_gap_at_one_k_point_ev": 2.315, "largest_force_left_ev_angstrom": 0.1, "structure_from_learned_potential": {"lattice_angstrom": [[9.567, 5.524, 0.0], [-9.567, 5.524, 0.0], [0.0, 0.0, 46.87]], "sites_fractional": [["Ga", 0.9989, 0.4993, 0.5971], ["Ga", 0.1655, 0.8325, 0.5977], ["Ga", 0.9969, 0.9974, 0.5987], ["Ga", 0.1648, 0.3328, 0.5978], ["Ga", 0.3324, 0.6662, 0.5981], ["Ga", 0.3314, 0.1661, 0.5992], ["Ga", 0.4983, 0.5015, 0.5986], ["Ga", 0.6664, 0.8339, 0.599], ["Ga", 0.4989, 0.0014, 0.5984], ["Ga", 0.6631, 0.331, 0.5979], ["Ga", 0.8312, 0.6668, 0.5974], ["Ga", 0.8309, 0.1655, 0.5985], ["N", 0.1663, 0.6654, 0.5842], ["N", 0.332, 0.0004, 0.585], ["N", 0.1645, 0.1649, 0.5854], ["N", 0.3318, 0.4997, 0.5848], ["N", 0.4996, 0.834, 0.5855], ["N", 0.497, 0.3334, 0.5852], ["N", 0.6656, 0.6683, 0.5846], ["N", 0.8319, 0.9996, 0.5851], ["N", 0.6645, 0.166, 0.5845], ["N", 0.8306, 0.4987, 0.5847], ["N", 0.999, 0.8328, 0.5846], ["N", 0.9976, 0.3315, 0.5847], ["Ga", 0.167, 0.6665, 0.5428], ["Ga", 0.3334, 0.0003, 0.5433], ["Ga", 0.1665, 0.1662, 0.5434], ["Ga", 0.3334, 0.5, 0.5431], ["Ga", 0.5003, 0.8336, 0.5434], ["Ga", 0.4995, 0.3333, 0.5434], ["Ga", 0.6665, 0.6671, 0.5431], ["Ga", 0.8332, 0.9999, 0.5433], ["Ga", 0.6664, 0.1665, 0.543], ["Ga", 0.8329, 0.4998, 0.543], ["Ga", 0.0001, 0.8335, 0.543], ["Ga", 0.9996, 0.3328, 0.543], ["N", 0.0, 0.5, 0.5296], ["N", 0.1667, 0.8333, 0.5296], ["N", 0.0, 0.0, 0.5296], ["N", 0.1667, 0.3333, 0.5296], ["N", 0.3333, 0.6667, 0.5296], ["N", 0.3333, 0.1667, 0.5296], ["N", 0.5, 0.5, 0.5296], ["N", 0.6667, 0.8333, 0.5296], ["N", 0.5, 0.0, 0.5296], ["N", 0.6667, 0.3333, 0.5296], ["N", 0.8333, 0.6667, 0.5296], ["N", 0.8333, 0.1667, 0.5296], ["Ga", 0.0, 0.5, 0.4878], ["Ga", 0.1667, 0.8333, 0.4878], ["Ga", 0.0, 0.0, 0.4878], ["Ga", 0.1667, 0.3333, 0.4878], ["Ga", 0.3333, 0.6667, 0.4878], ["Ga", 0.3333, 0.1667, 0.4878], ["Ga", 0.5, 0.5, 0.4878], ["Ga", 0.6667, 0.8333, 0.4878], ["Ga", 0.5, 0.0, 0.4878], ["Ga", 0.6667, 0.3333, 0.4878], ["Ga", 0.8333, 0.6667, 0.4878], ["Ga", 0.8333, 0.1667, 0.4878], ["N", 0.1667, 0.6667, 0.4741], ["N", 0.3333, 1.0, 0.4741], ["N", 0.1667, 0.1667, 0.4741], ["N", 0.3333, 0.5, 0.4741], ["N", 0.5, 0.8333, 0.4741], ["N", 0.5, 0.3333, 0.4741], ["N", 0.6667, 0.6667, 0.4741], ["N", 0.8333, 1.0, 0.4741], ["N", 0.6667, 0.1667, 0.4741], ["N", 0.8333, 0.5, 0.4741], ["N", 0.0, 0.8333, 0.4741], ["N", 1.0, 0.3333, 0.4741], ["Ga", 0.1667, 0.6667, 0.4324], ["Ga", 0.3333, 1.0, 0.4324], ["Ga", 0.1667, 0.1667, 0.4324], ["Ga", 0.3333, 0.5, 0.4324], ["Ga", 0.5, 0.8333, 0.4324], ["Ga", 0.5, 0.3333, 0.4324], ["Ga", 0.6667, 0.6667, 0.4324], ["Ga", 0.8333, 1.0, 0.4324], ["Ga", 0.6667, 0.1667, 0.4324], ["Ga", 0.8333, 0.5, 0.4324], ["Ga", 0.0, 0.8333, 0.4324], ["Ga", 1.0, 0.3333, 0.4324], ["N", 0.0, 0.5, 0.4187], ["N", 0.1667, 0.8333, 0.4187], ["N", 0.0, 0.0, 0.4187], ["N", 0.1667, 0.3333, 0.4187], ["N", 0.3333, 0.6667, 0.4187], ["N", 0.3333, 0.1667, 0.4187], ["N", 0.5, 0.5, 0.4187], ["N", 0.6667, 0.8333, 0.4187], ["N", 0.5, 0.0, 0.4187], ["N", 0.6667, 0.3333, 0.4187], ["N", 0.8333, 0.6667, 0.4187], ["N", 0.8333, 0.1667, 0.4187], ["Ga", 0.0, 0.5, 0.377], ["Ga", 0.1667, 0.8333, 0.377], ["Ga", 0.0, 0.0, 0.377], ["Ga", 0.1667, 0.3333, 0.377], ["Ga", 0.3333, 0.6667, 0.377], ["Ga", 0.3333, 0.1667, 0.377], ["Ga", 0.5, 0.5, 0.377], ["Ga", 0.6667, 0.8333, 0.377], ["Ga", 0.5, 0.0, 0.377], ["Ga", 0.6667, 0.3333, 0.377], ["Ga", 0.8333, 0.6667, 0.377], ["Ga", 0.8333, 0.1667, 0.377], ["N", 0.1667, 0.6667, 0.3633], ["N", 0.3333, 1.0, 0.3633], ["N", 0.1667, 0.1667, 0.3633], ["N", 0.3333, 0.5, 0.3633], ["N", 0.5, 0.8333, 0.3633], ["N", 0.5, 0.3333, 0.3633], ["N", 0.6667, 0.6667, 0.3633], ["N", 0.8333, 1.0, 0.3633], ["N", 0.6667, 0.1667, 0.3633], ["N", 0.8333, 0.5, 0.3633], ["N", 0.0, 0.8333, 0.3633], ["N", 1.0, 0.3333, 0.3633], ["H", 0.3333, 1.0, 0.3416], ["H", 0.1667, 0.1667, 0.3416], ["H", 0.3333, 0.5, 0.3416], ["H", 0.5, 0.8333, 0.3416], ["H", 0.6667, 0.6667, 0.3416], ["H", 0.6667, 0.1667, 0.3416], ["H", 0.8333, 0.5, 0.3416], ["H", 0.0, 0.8333, 0.3416], ["H", 1.0, 0.3333, 0.3416], ["Ga", 0.0016, 0.5059, 0.999], ["Ga", 0.1713, 0.8436, 0.0028], ["Ga", 0.0034, 0.0044, 0.9978], ["Ga", 0.1665, 0.3354, 0.0003], ["Ga", 0.3352, 0.6714, 0.0081], ["Ga", 0.3364, 0.1726, 0.0008], ["Ga", 0.5056, 0.5083, 0.9998], ["Ga", 0.6727, 0.8393, 0.9979], ["Ga", 0.5052, 0.0086, 0.9999], ["Ga", 0.6727, 0.3397, 0.9974], ["Ga", 0.8407, 0.6736, 0.9983], ["Ga", 0.838, 0.1743, 0.9978], ["N", 0.1681, 0.6714, 0.0143], ["N", 0.3411, 0.0086, 0.0148], ["N", 0.1676, 0.1691, 0.0139], ["N", 0.3359, 0.5035, 0.0138], ["N", 0.5046, 0.8389, 0.013], ["N", 0.5058, 0.341, 0.0129], ["N", 0.6724, 0.6738, 0.0126], ["N", 0.8358, 0.0061, 0.0124], ["N", 0.6721, 0.1736, 0.0128], ["N", 0.8366, 0.5065, 0.0133], ["N", 0.0011, 0.8394, 0.0139], ["N", 0.0023, 0.3397, 0.0132], ["Ga", 0.1644, 0.6664, 0.0565], ["Ga", 0.3349, 0.0016, 0.0559], ["Ga", 0.1662, 0.1658, 0.0553], ["Ga", 0.3336, 0.4981, 0.0563], ["Ga", 0.5035, 0.8365, 0.056], ["Ga", 0.5016, 0.3341, 0.0548], ["Ga", 0.6681, 0.6679, 0.0547], ["Ga", 0.8345, 0.0015, 0.0544], ["Ga", 0.6684, 0.1687, 0.0547], ["Ga", 0.8331, 0.5007, 0.0547], ["Ga", 0.9986, 0.8341, 0.0553], ["Ga", 0.9996, 0.3338, 0.0549], ["N", 0.0, 0.5, 0.0691], ["N", 0.1667, 0.8333, 0.0691], ["N", 0.0, 0.0, 0.0691], ["N", 0.1667, 0.3333, 0.0691], ["N", 0.3333, 0.6667, 0.0691], ["N", 0.3333, 0.1667, 0.0691], ["N", 0.5, 0.5, 0.0691], ["N", 0.6667, 0.8333, 0.0691], ["N", 0.5, 0.0, 0.0691], ["N", 0.6667, 0.3333, 0.0691], ["N", 0.8333, 0.6667, 0.0691], ["N", 0.8333, 0.1667, 0.0691], ["Ga", 0.0, 0.5, 0.1108], ["Ga", 0.1667, 0.8333, 0.1108], ["Ga", 0.0, 0.0, 0.1108], ["Ga", 0.1667, 0.3333, 0.1108], ["Ga", 0.3333, 0.6667, 0.1108], ["Ga", 0.3333, 0.1667, 0.1108], ["Ga", 0.5, 0.5, 0.1108], ["Ga", 0.6667, 0.8333, 0.1108], ["Ga", 0.5, 0.0, 0.1108], ["Ga", 0.6667, 0.3333, 0.1108], ["Ga", 0.8333, 0.6667, 0.1108], ["Ga", 0.8333, 0.1667, 0.1108], ["N", 0.1667, 0.6667, 0.1245], ["N", 0.3333, 1.0, 0.1245], ["N", 0.1667, 0.1667, 0.1245], ["N", 0.3333, 0.5, 0.1245], ["N", 0.5, 0.8333, 0.1245], ["N", 0.5, 0.3333, 0.1245], ["N", 0.6667, 0.6667, 0.1245], ["N", 0.8333, 1.0, 0.1245], ["N", 0.6667, 0.1667, 0.1245], ["N", 0.8333, 0.5, 0.1245], ["N", 0.0, 0.8333, 0.1245], ["N", 1.0, 0.3333, 0.1245], ["Ga", 0.1667, 0.6667, 0.1662], ["Ga", 0.3333, 1.0, 0.1662], ["Ga", 0.1667, 0.1667, 0.1662], ["Ga", 0.3333, 0.5, 0.1662], ["Ga", 0.5, 0.8333, 0.1662], ["Ga", 0.5, 0.3333, 0.1662], ["Ga", 0.6667, 0.6667, 0.1662], ["Ga", 0.8333, 1.0, 0.1662], ["Ga", 0.6667, 0.1667, 0.1662], ["Ga", 0.8333, 0.5, 0.1662], ["Ga", 0.0, 0.8333, 0.1662], ["Ga", 1.0, 0.3333, 0.1662], ["N", 0.0, 0.5, 0.1799], ["N", 0.1667, 0.8333, 0.1799], ["N", 0.0, 0.0, 0.1799], ["N", 0.1667, 0.3333, 0.1799], ["N", 0.3333, 0.6667, 0.1799], ["N", 0.3333, 0.1667, 0.1799], ["N", 0.5, 0.5, 0.1799], ["N", 0.6667, 0.8333, 0.1799], ["N", 0.5, 0.0, 0.1799], ["N", 0.6667, 0.3333, 0.1799], ["N", 0.8333, 0.6667, 0.1799], ["N", 0.8333, 0.1667, 0.1799], ["Ga", 0.0, 0.5, 0.2216], ["Ga", 0.1667, 0.8333, 0.2216], ["Ga", 0.0, 0.0, 0.2216], ["Ga", 0.1667, 0.3333, 0.2216], ["Ga", 0.3333, 0.6667, 0.2216], ["Ga", 0.3333, 0.1667, 0.2216], ["Ga", 0.5, 0.5, 0.2216], ["Ga", 0.6667, 0.8333, 0.2216], ["Ga", 0.5, 0.0, 0.2216], ["Ga", 0.6667, 0.3333, 0.2216], ["Ga", 0.8333, 0.6667, 0.2216], ["Ga", 0.8333, 0.1667, 0.2216], ["N", 0.1667, 0.6667, 0.2353], ["N", 0.3333, 1.0, 0.2353], ["N", 0.1667, 0.1667, 0.2353], ["N", 0.3333, 0.5, 0.2353], ["N", 0.5, 0.8333, 0.2353], ["N", 0.5, 0.3333, 0.2353], ["N", 0.6667, 0.6667, 0.2353], ["N", 0.8333, 1.0, 0.2353], ["N", 0.6667, 0.1667, 0.2353], ["N", 0.8333, 0.5, 0.2353], ["N", 0.0, 0.8333, 0.2353], ["N", 1.0, 0.3333, 0.2353], ["H", 0.3333, 1.0, 0.2571], ["H", 0.1667, 0.1667, 0.2571], ["H", 0.3333, 0.5, 0.2571], ["H", 0.5, 0.8333, 0.2571], ["H", 0.6667, 0.6667, 0.2571], ["H", 0.6667, 0.1667, 0.2571], ["H", 0.8333, 0.5, 0.2571], ["H", 0.0, 0.8333, 0.2571], ["H", 1.0, 0.3333, 0.2571], ["Sc", 0.5484, 0.8592, 0.7879], ["O", 0.3342, 0.561, 0.9075], ["Sc", 0.6547, 0.3694, 0.8238], ["Sc", 0.6672, 0.3136, 0.7187], ["O", 0.7207, 0.976, 0.8072], ["O", 0.4494, 0.2819, 0.8037], ["Sc", 0.3304, 0.8311, 0.6604], ["Sc", 0.2031, 0.9253, 0.8767], ["Sc", 0.7802, 0.9468, 0.734], ["O", 0.6065, 0.9403, 0.7469], ["O", 0.6844, 0.6806, 0.9139], ["O", 0.8429, 0.3575, 0.7385], ["O", 0.3354, 0.6655, 0.6384], ["O", 0.8066, 0.9688, 0.6902], ["Sc", 0.154, 0.8092, 0.7142], ["O", 0.9908, 0.0067, 0.9584], ["Sc", 0.5222, 0.6806, 0.9291], ["O", 0.844, 0.4702, 0.8472], ["O", 0.4999, 0.8467, 0.6843], ["O", 0.5014, 0.52, 0.9599], ["O", 0.1512, 0.6663, 0.6857], ["O", 0.9964, 0.4962, 0.6369], ["O", 0.164, 0.3317, 0.6374], ["O", 0.7803, 0.4597, 0.9075], ["O", 0.9131, 0.2241, 0.8432], ["O", 0.3812, 0.1069, 0.902], ["Sc", 0.1145, 0.2511, 0.7559], ["O", 0.1496, 0.4513, 0.7425], ["Sc", 0.0575, 0.713, 0.9369], ["O", 0.505, 0.1517, 0.7386], ["O", 0.9907, 0.9907, 0.6384], ["Sc", 0.1851, 0.4157, 0.8828], ["O", 0.3293, 0.8495, 0.8624], ["Sc", 0.9786, 0.4229, 0.83], ["O", 0.2211, 0.0866, 0.8525], ["Sc", 0.6761, 0.5141, 0.9363], ["Sc", 0.6595, 0.0055, 0.9354], ["O", 0.5173, 0.5258, 0.6375], ["Sc", 0.4765, 0.1568, 0.6637], ["O", 0.2807, 0.3596, 0.8538], ["Sc", 0.8423, 0.1496, 0.8817], ["O", 0.7102, 0.5299, 0.7958], ["O", 0.7553, 0.7567, 0.7443], ["Lu", 0.1551, 0.1631, 0.6603], ["O", 0.512, 0.0168, 0.9603], ["Lu", 0.2325, 0.2203, 0.8181], ["O", 0.3547, 0.8033, 0.8], ["O", 0.201, 0.2193, 0.7033], ["O", 0.0011, 0.3629, 0.6841], ["Lu", 0.2623, 0.6368, 0.7689], ["O", 0.244, 0.8456, 0.9154], ["O", 0.6719, 0.8404, 0.6393], ["Sc", 0.4752, 0.9658, 0.7218], ["Lu", 0.868, 0.503, 0.7732], ["Sc", 0.0175, 0.178, 0.936], ["O", 0.5078, 0.8415, 0.9133], ["Sc", 0.3793, 0.3866, 0.7071], ["O", 0.9933, 0.6508, 0.736], ["Sc", 0.8336, 0.3276, 0.6607], ["O", 0.8474, 0.1876, 0.9576], ["O", 0.1989, 0.2489, 0.9082], ["O", 0.1597, 0.5448, 0.8528], ["O", 0.9792, 0.8004, 0.6889], ["O", 0.823, 0.4918, 0.6843], ["Sc", 0.8779, 0.3776, 0.9327], ["Sc", 0.8172, 0.6573, 0.7172], ["Sc", 0.4026, 0.2233, 0.7646], ["O", 0.0725, 0.5755, 0.7963], ["O", 0.5175, 0.3336, 0.6875], ["Sc", 0.2081, 0.7264, 0.8313], ["O", 0.1706, 0.3265, 0.9614], ["Sc", 0.6758, 0.0055, 0.6646], ["O", 0.1824, 0.8621, 0.9647], ["O", 0.7, 0.1656, 0.9051], ["O", 0.8535, 0.6852, 0.9583], ["Sc", 0.0169, 0.4759, 0.7183], ["O", 0.7996, 0.3163, 0.8001], ["O", 0.2998, 0.8068, 0.7385], ["O", 0.8463, 0.0153, 0.9108], ["O", 0.163, 0.8099, 0.6366], ["O", 0.8324, 0.6669, 0.6374], ["O", 0.6744, 0.6578, 0.6846], ["Sc", 0.3091, 0.7322, 0.8958], ["O", 0.085, 0.2793, 0.797], ["Sc", 0.3434, 0.2508, 0.8782], ["O", 0.6936, 0.4868, 0.7397], ["Sc", 0.8596, 0.8464, 0.9299], ["O", 0.6993, 0.3625, 0.9586], ["Sc", 0.9341, 0.6176, 0.8783], ["O", 0.0683, 0.766, 0.8505], ["O", 0.5428, 0.299, 0.8593], ["Sc", 0.8411, 0.842, 0.6637], ["Sc", 0.5932, 0.2685, 0.8969], ["O", 0.6667, 0.8433, 0.9582], ["O", 0.3345, 0.9731, 0.6895], ["O", 0.4982, 0.3769, 0.913], ["O", 0.9849, 0.8, 0.9058], ["Sc", 0.9955, 0.6639, 0.6587], ["Sc", 0.3457, 0.0137, 0.9412], ["O", 0.3396, 0.1766, 0.9615], ["Sc", 0.8634, 0.1622, 0.7982], ["O", 0.8103, 0.1627, 0.6376], ["Sc", 0.5063, 0.6719, 0.6648], ["O", 0.4742, 0.6584, 0.7761], ["O", 0.6549, 0.3255, 0.6379], ["O", 0.4209, 0.4024, 0.7483], ["O", 0.2046, 0.143, 0.772], ["O", 0.9879, 0.3056, 0.9049], ["O", 0.9137, 0.1134, 0.7552], ["O", 0.0086, 0.5262, 0.96], ["O", 0.4918, 0.0019, 0.6385], ["O", 0.656, 0.1666, 0.686], ["Sc", 0.5997, 0.575, 0.7672], ["O", 0.3422, 0.5212, 0.6854], ["Sc", 0.1735, 0.4874, 0.6616], ["Sc", 0.3398, 0.3351, 0.9406], ["Sc", 0.6553, 0.4931, 0.6597], ["O", 0.0627, 0.5911, 0.904], ["O", 0.3261, 0.1625, 0.6392]]}, "structure_after_r2scan": {"lattice_angstrom": [[9.567, 5.524, 0.0], [-9.567, 5.524, 0.0], [0.0, 0.0, 46.87]], "sites_fractional": [["Ga", 0.9977, 0.4961, 0.5974], ["Ga", 0.1641, 0.8291, 0.5982], ["Ga", 0.9952, 0.9938, 0.599], ["Ga", 0.1638, 0.3299, 0.598], ["Ga", 0.3312, 0.6628, 0.5985], ["Ga", 0.3304, 0.1631, 0.5996], ["Ga", 0.4976, 0.4985, 0.5989], ["Ga", 0.6652, 0.8306, 0.5995], ["Ga", 0.4976, 0.998, 0.5989], ["Ga", 0.6619, 0.3277, 0.5983], ["Ga", 0.83, 0.6634, 0.5978], ["Ga", 0.8295, 0.162, 0.5988], ["N", 0.1653, 0.6625, 0.5844], ["N", 0.3308, 0.9975, 0.5853], ["N", 0.1632, 0.1618, 0.5856], ["N", 0.331, 0.497, 0.5849], ["N", 0.4986, 0.831, 0.5857], ["N", 0.496, 0.3304, 0.5854], ["N", 0.6648, 0.6656, 0.5848], ["N", 0.8307, 0.9965, 0.5852], ["N", 0.6632, 0.1629, 0.5847], ["N", 0.8296, 0.4958, 0.5849], ["N", 0.9978, 0.8297, 0.5849], ["N", 0.9964, 0.3285, 0.5848], ["Ga", 0.1668, 0.6662, 0.5431], ["Ga", 0.3333, 1.0, 0.5435], ["Ga", 0.1664, 0.1658, 0.5436], ["Ga", 0.3333, 0.4998, 0.5433], ["Ga", 0.5001, 0.8333, 0.5437], ["Ga", 0.4993, 0.333, 0.5436], ["Ga", 0.6665, 0.6669, 0.5433], ["Ga", 0.833, 0.9995, 0.5435], ["Ga", 0.6662, 0.1661, 0.5433], ["Ga", 0.8327, 0.4995, 0.5432], ["Ga", 0.9999, 0.8331, 0.5433], ["Ga", 0.9994, 0.3325, 0.5432], ["N", 0.0, 0.5, 0.5296], ["N", 0.1667, 0.8333, 0.5296], ["N", 0.0, 0.0, 0.5296], ["N", 0.1667, 0.3333, 0.5296], ["N", 0.3333, 0.6667, 0.5296], ["N", 0.3333, 0.1667, 0.5296], ["N", 0.5, 0.5, 0.5296], ["N", 0.6667, 0.8333, 0.5296], ["N", 0.5, 0.0, 0.5296], ["N", 0.6667, 0.3333, 0.5296], ["N", 0.8333, 0.6667, 0.5296], ["N", 0.8333, 0.1667, 0.5296], ["Ga", 0.0, 0.5, 0.4878], ["Ga", 0.1667, 0.8333, 0.4878], ["Ga", 0.0, 0.0, 0.4878], ["Ga", 0.1667, 0.3333, 0.4878], ["Ga", 0.3333, 0.6667, 0.4878], ["Ga", 0.3333, 0.1667, 0.4878], ["Ga", 0.5, 0.5, 0.4878], ["Ga", 0.6667, 0.8333, 0.4878], ["Ga", 0.5, 0.0, 0.4878], ["Ga", 0.6667, 0.3333, 0.4878], ["Ga", 0.8333, 0.6667, 0.4878], ["Ga", 0.8333, 0.1667, 0.4878], ["N", 0.1667, 0.6667, 0.4741], ["N", 0.3333, 1.0, 0.4741], ["N", 0.1667, 0.1667, 0.4741], ["N", 0.3333, 0.5, 0.4741], ["N", 0.5, 0.8333, 0.4741], ["N", 0.5, 0.3333, 0.4741], ["N", 0.6667, 0.6667, 0.4741], ["N", 0.8333, 1.0, 0.4741], ["N", 0.6667, 0.1667, 0.4741], ["N", 0.8333, 0.5, 0.4741], ["N", 0.0, 0.8333, 0.4741], ["N", 1.0, 0.3333, 0.4741], ["Ga", 0.1667, 0.6667, 0.4324], ["Ga", 0.3333, 1.0, 0.4324], ["Ga", 0.1667, 0.1667, 0.4324], ["Ga", 0.3333, 0.5, 0.4324], ["Ga", 0.5, 0.8333, 0.4324], ["Ga", 0.5, 0.3333, 0.4324], ["Ga", 0.6667, 0.6667, 0.4324], ["Ga", 0.8333, 1.0, 0.4324], ["Ga", 0.6667, 0.1667, 0.4324], ["Ga", 0.8333, 0.5, 0.4324], ["Ga", 0.0, 0.8333, 0.4324], ["Ga", 1.0, 0.3333, 0.4324], ["N", 0.0, 0.5, 0.4187], ["N", 0.1667, 0.8333, 0.4187], ["N", 0.0, 0.0, 0.4187], ["N", 0.1667, 0.3333, 0.4187], ["N", 0.3333, 0.6667, 0.4187], ["N", 0.3333, 0.1667, 0.4187], ["N", 0.5, 0.5, 0.4187], ["N", 0.6667, 0.8333, 0.4187], ["N", 0.5, 0.0, 0.4187], ["N", 0.6667, 0.3333, 0.4187], ["N", 0.8333, 0.6667, 0.4187], ["N", 0.8333, 0.1667, 0.4187], ["Ga", 0.0, 0.5, 0.377], ["Ga", 0.1667, 0.8333, 0.377], ["Ga", 0.0, 0.0, 0.377], ["Ga", 0.1667, 0.3333, 0.377], ["Ga", 0.3333, 0.6667, 0.377], ["Ga", 0.3333, 0.1667, 0.377], ["Ga", 0.5, 0.5, 0.377], ["Ga", 0.6667, 0.8333, 0.377], ["Ga", 0.5, 0.0, 0.377], ["Ga", 0.6667, 0.3333, 0.377], ["Ga", 0.8333, 0.6667, 0.377], ["Ga", 0.8333, 0.1667, 0.377], ["N", 0.1667, 0.6667, 0.3633], ["N", 0.3333, 1.0, 0.3633], ["N", 0.1667, 0.1667, 0.3633], ["N", 0.3333, 0.5, 0.3633], ["N", 0.5, 0.8333, 0.3633], ["N", 0.5, 0.3333, 0.3633], ["N", 0.6667, 0.6667, 0.3633], ["N", 0.8333, 1.0, 0.3633], ["N", 0.6667, 0.1667, 0.3633], ["N", 0.8333, 0.5, 0.3633], ["N", 0.0, 0.8333, 0.3633], ["N", 1.0, 0.3333, 0.3633], ["H", 0.3333, 1.0, 0.3416], ["H", 0.1667, 0.1667, 0.3416], ["H", 0.3333, 0.5, 0.3416], ["H", 0.5, 0.8333, 0.3416], ["H", 0.6667, 0.6667, 0.3416], ["H", 0.6667, 0.1667, 0.3416], ["H", 0.8333, 0.5, 0.3416], ["H", 0.0, 0.8333, 0.3416], ["H", 1.0, 0.3333, 0.3416], ["Ga", 0.9998, 0.5024, 0.9992], ["Ga", 0.1698, 0.8406, 0.0027], ["Ga", 0.0023, 0.0023, 0.998], ["Ga", 0.1654, 0.3328, 0.0005], ["Ga", 0.334, 0.6694, 0.0077], ["Ga", 0.3354, 0.1689, 0.0008], ["Ga", 0.5045, 0.5058, 0.9998], ["Ga", 0.6719, 0.8369, 0.9982], ["Ga", 0.5044, 0.0062, 0.9996], ["Ga", 0.6722, 0.338, 0.9975], ["Ga", 0.8399, 0.6708, 0.9981], ["Ga", 0.8376, 0.1725, 0.9978], ["N", 0.167, 0.6691, 0.0144], ["N", 0.3401, 0.0054, 0.0148], ["N", 0.1672, 0.1668, 0.014], ["N", 0.335, 0.5017, 0.0138], ["N", 0.5039, 0.8369, 0.0132], ["N", 0.5043, 0.3385, 0.013], ["N", 0.6717, 0.6713, 0.0127], ["N", 0.8353, 0.0043, 0.0126], ["N", 0.6714, 0.1715, 0.0128], ["N", 0.8359, 0.5046, 0.0136], ["N", 0.0003, 0.8372, 0.0139], ["N", 0.0015, 0.3372, 0.0134], ["Ga", 0.1642, 0.6662, 0.0563], ["Ga", 0.3349, 0.0014, 0.0558], ["Ga", 0.166, 0.1654, 0.0552], ["Ga", 0.3335, 0.4979, 0.0561], ["Ga", 0.5031, 0.8363, 0.0558], ["Ga", 0.5015, 0.3339, 0.0547], ["Ga", 0.6683, 0.6677, 0.0546], ["Ga", 0.8343, 0.0013, 0.0543], ["Ga", 0.6683, 0.1685, 0.0545], ["Ga", 0.833, 0.5006, 0.0547], ["Ga", 0.9985, 0.8339, 0.0552], ["Ga", 0.9993, 0.3334, 0.0549], ["N", 0.0, 0.5, 0.0691], ["N", 0.1667, 0.8333, 0.0691], ["N", 0.0, 0.0, 0.0691], ["N", 0.1667, 0.3333, 0.0691], ["N", 0.3333, 0.6667, 0.0691], ["N", 0.3333, 0.1667, 0.0691], ["N", 0.5, 0.5, 0.0691], ["N", 0.6667, 0.8333, 0.0691], ["N", 0.5, 0.0, 0.0691], ["N", 0.6667, 0.3333, 0.0691], ["N", 0.8333, 0.6667, 0.0691], ["N", 0.8333, 0.1667, 0.0691], ["Ga", 0.0, 0.5, 0.1108], ["Ga", 0.1667, 0.8333, 0.1108], ["Ga", 0.0, 0.0, 0.1108], ["Ga", 0.1667, 0.3333, 0.1108], ["Ga", 0.3333, 0.6667, 0.1108], ["Ga", 0.3333, 0.1667, 0.1108], ["Ga", 0.5, 0.5, 0.1108], ["Ga", 0.6667, 0.8333, 0.1108], ["Ga", 0.5, 0.0, 0.1108], ["Ga", 0.6667, 0.3333, 0.1108], ["Ga", 0.8333, 0.6667, 0.1108], ["Ga", 0.8333, 0.1667, 0.1108], ["N", 0.1667, 0.6667, 0.1245], ["N", 0.3333, 1.0, 0.1245], ["N", 0.1667, 0.1667, 0.1245], ["N", 0.3333, 0.5, 0.1245], ["N", 0.5, 0.8333, 0.1245], ["N", 0.5, 0.3333, 0.1245], ["N", 0.6667, 0.6667, 0.1245], ["N", 0.8333, 1.0, 0.1245], ["N", 0.6667, 0.1667, 0.1245], ["N", 0.8333, 0.5, 0.1245], ["N", 0.0, 0.8333, 0.1245], ["N", 1.0, 0.3333, 0.1245], ["Ga", 0.1667, 0.6667, 0.1662], ["Ga", 0.3333, 1.0, 0.1662], ["Ga", 0.1667, 0.1667, 0.1662], ["Ga", 0.3333, 0.5, 0.1662], ["Ga", 0.5, 0.8333, 0.1662], ["Ga", 0.5, 0.3333, 0.1662], ["Ga", 0.6667, 0.6667, 0.1662], ["Ga", 0.8333, 1.0, 0.1662], ["Ga", 0.6667, 0.1667, 0.1662], ["Ga", 0.8333, 0.5, 0.1662], ["Ga", 0.0, 0.8333, 0.1662], ["Ga", 1.0, 0.3333, 0.1662], ["N", 0.0, 0.5, 0.1799], ["N", 0.1667, 0.8333, 0.1799], ["N", 0.0, 0.0, 0.1799], ["N", 0.1667, 0.3333, 0.1799], ["N", 0.3333, 0.6667, 0.1799], ["N", 0.3333, 0.1667, 0.1799], ["N", 0.5, 0.5, 0.1799], ["N", 0.6667, 0.8333, 0.1799], ["N", 0.5, 0.0, 0.1799], ["N", 0.6667, 0.3333, 0.1799], ["N", 0.8333, 0.6667, 0.1799], ["N", 0.8333, 0.1667, 0.1799], ["Ga", 0.0, 0.5, 0.2216], ["Ga", 0.1667, 0.8333, 0.2216], ["Ga", 0.0, 0.0, 0.2216], ["Ga", 0.1667, 0.3333, 0.2216], ["Ga", 0.3333, 0.6667, 0.2216], ["Ga", 0.3333, 0.1667, 0.2216], ["Ga", 0.5, 0.5, 0.2216], ["Ga", 0.6667, 0.8333, 0.2216], ["Ga", 0.5, 0.0, 0.2216], ["Ga", 0.6667, 0.3333, 0.2216], ["Ga", 0.8333, 0.6667, 0.2216], ["Ga", 0.8333, 0.1667, 0.2216], ["N", 0.1667, 0.6667, 0.2353], ["N", 0.3333, 1.0, 0.2353], ["N", 0.1667, 0.1667, 0.2353], ["N", 0.3333, 0.5, 0.2353], ["N", 0.5, 0.8333, 0.2353], ["N", 0.5, 0.3333, 0.2353], ["N", 0.6667, 0.6667, 0.2353], ["N", 0.8333, 1.0, 0.2353], ["N", 0.6667, 0.1667, 0.2353], ["N", 0.8333, 0.5, 0.2353], ["N", 0.0, 0.8333, 0.2353], ["N", 1.0, 0.3333, 0.2353], ["H", 0.3333, 1.0, 0.2571], ["H", 0.1667, 0.1667, 0.2571], ["H", 0.3333, 0.5, 0.2571], ["H", 0.5, 0.8333, 0.2571], ["H", 0.6667, 0.6667, 0.2571], ["H", 0.6667, 0.1667, 0.2571], ["H", 0.8333, 0.5, 0.2571], ["H", 0.0, 0.8333, 0.2571], ["H", 1.0, 0.3333, 0.2571], ["Sc", 0.5422, 0.8439, 0.7884], ["O", 0.3363, 0.5649, 0.907], ["Sc", 0.647, 0.3542, 0.8238], ["Sc", 0.6608, 0.3001, 0.7192], ["O", 0.7107, 0.9635, 0.8084], ["O", 0.4427, 0.2672, 0.804], ["Sc", 0.3265, 0.8226, 0.6607], ["Sc", 0.1914, 0.9119, 0.8769], ["Sc", 0.7749, 0.9332, 0.7346], ["O", 0.5999, 0.9236, 0.7472], ["O", 0.6844, 0.6753, 0.9143], ["O", 0.8371, 0.3441, 0.7388], ["O", 0.3326, 0.6576, 0.6387], ["O", 0.8012, 0.958, 0.6908], ["Sc", 0.1484, 0.7975, 0.7145], ["O", 0.9891, 0.0016, 0.9588], ["Sc", 0.5238, 0.6775, 0.9293], ["O", 0.8357, 0.4547, 0.8476], ["O", 0.4957, 0.8377, 0.6845], ["O", 0.4977, 0.514, 0.96], ["O", 0.1476, 0.6566, 0.6856], ["O", 0.9924, 0.4883, 0.6372], ["O", 0.1611, 0.3262, 0.6375], ["O", 0.7624, 0.4465, 0.9067], ["O", 0.9064, 0.212, 0.843], ["O", 0.3702, 0.092, 0.9021], ["Sc", 0.1065, 0.2386, 0.7568], ["O", 0.1431, 0.4379, 0.7425], ["Sc", 0.056, 0.7023, 0.9368], ["O", 0.4997, 0.1378, 0.7391], ["O", 0.9863, 0.9825, 0.6387], ["Sc", 0.1849, 0.4135, 0.8832], ["O", 0.3268, 0.8509, 0.8603], ["Sc", 0.9736, 0.4112, 0.8302], ["O", 0.2081, 0.0751, 0.8534], ["Sc", 0.6698, 0.5044, 0.9362], ["Sc", 0.6656, 0.0058, 0.9359], ["O", 0.5143, 0.5174, 0.6377], ["Sc", 0.4708, 0.1467, 0.6645], ["O", 0.2757, 0.3509, 0.8542], ["Sc", 0.8403, 0.1399, 0.8817], ["O", 0.705, 0.5168, 0.7963], ["O", 0.7498, 0.743, 0.7448], ["Lu", 0.1504, 0.1564, 0.6602], ["O", 0.509, 0.0079, 0.9601], ["Lu", 0.2263, 0.2103, 0.8184], ["O", 0.3488, 0.7891, 0.8001], ["O", 0.1978, 0.2073, 0.7032], ["O", 0.9969, 0.3531, 0.6841], ["Lu", 0.2563, 0.6223, 0.7692], ["O", 0.2432, 0.8232, 0.915], ["O", 0.6687, 0.8325, 0.6397], ["Sc", 0.4695, 0.951, 0.7224], ["Lu", 0.8621, 0.4899, 0.7735], ["Sc", 0.0169, 0.1738, 0.936], ["O", 0.5239, 0.8449, 0.9117], ["Sc", 0.3747, 0.3754, 0.7075], ["O", 0.9886, 0.6383, 0.7363], ["Sc", 0.8294, 0.3191, 0.6609], ["O", 0.8474, 0.1821, 0.9579], ["O", 0.1978, 0.2454, 0.909], ["O", 0.1553, 0.5397, 0.8539], ["O", 0.9746, 0.7896, 0.6895], ["O", 0.8192, 0.4833, 0.6845], ["Sc", 0.8811, 0.3798, 0.93], ["Sc", 0.8121, 0.6445, 0.7176], ["Sc", 0.3951, 0.2089, 0.7649], ["O", 0.0664, 0.5631, 0.7968], ["O", 0.5144, 0.3239, 0.6881], ["Sc", 0.1992, 0.7167, 0.831], ["O", 0.1696, 0.3205, 0.962], ["Sc", 0.6727, 0.9969, 0.6651], ["O", 0.1802, 0.8537, 0.9646], ["O", 0.7013, 0.1619, 0.9054], ["O", 0.8511, 0.679, 0.9583], ["Sc", 0.0109, 0.4638, 0.7186], ["O", 0.7929, 0.3038, 0.8005], ["O", 0.2931, 0.7924, 0.7387], ["O", 0.8463, 0.0094, 0.9115], ["O", 0.1591, 0.8023, 0.6369], ["O", 0.8288, 0.659, 0.6377], ["O", 0.6702, 0.648, 0.6849], ["Sc", 0.3373, 0.7451, 0.8929], ["O", 0.0798, 0.2715, 0.7976], ["Sc", 0.3362, 0.2403, 0.8786], ["O", 0.6884, 0.4742, 0.74], ["Sc", 0.8611, 0.8407, 0.9299], ["O", 0.696, 0.3593, 0.959], ["Sc", 0.9168, 0.6031, 0.8784], ["O", 0.0584, 0.7506, 0.8516], ["O", 0.5335, 0.2857, 0.8595], ["Sc", 0.8374, 0.8328, 0.6644], ["Sc", 0.5846, 0.2555, 0.8969], ["O", 0.6632, 0.8377, 0.9588], ["O", 0.3303, 0.9629, 0.69], ["O", 0.4908, 0.3651, 0.9133], ["O", 0.9887, 0.7964, 0.9062], ["Sc", 0.9917, 0.6553, 0.6591], ["Sc", 0.3403, 0.9998, 0.9408], ["O", 0.3383, 0.1659, 0.9617], ["Sc", 0.8544, 0.1479, 0.7988], ["O", 0.807, 0.1544, 0.6378], ["Sc", 0.5027, 0.6629, 0.6651], ["O", 0.4679, 0.6429, 0.7767], ["O", 0.652, 0.3182, 0.6381], ["O", 0.4157, 0.3882, 0.7485], ["O", 0.198, 0.1318, 0.7726], ["O", 0.987, 0.2965, 0.9044], ["O", 0.906, 0.0972, 0.7569], ["O", 0.0061, 0.5195, 0.9606], ["O", 0.4875, 0.9938, 0.6389], ["O", 0.6525, 0.1583, 0.6859], ["Sc", 0.5943, 0.561, 0.7675], ["O", 0.3387, 0.5114, 0.6857], ["Sc", 0.1703, 0.4808, 0.6622], ["Sc", 0.3372, 0.3247, 0.9413], ["Sc", 0.651, 0.4835, 0.6602], ["O", 0.0244, 0.5589, 0.9059], ["O", 0.3231, 0.1566, 0.6395]]}, "definitions": "The barrier for holes is the channel's valence edge less the insulator's, and that for electrons is the insulator's conduction edge less the channel's. By our own rule, the glass's valence edge passes over one filled level for every 20 anions, which in oxides usually puts it 0.2 to 0.7 eV under the highest, and with nitrogen can put it further. Its conduction edge passes over up to as many empty levels that are spread over fewer than ten atoms.", "run_times": ["r²SCAN and HSE06 on the channel's crystal (4 atoms): 11 s on 16 vCPUs (Intel Xeon).", "melt, quench and vibrations of the glass with PET-MAD, 6 runs (105 atoms): 1,965 to 2,564 s each on 4 vCPUs (AMD EPYC).", "r²SCAN relaxation of the glass in the DFT code, 6 runs (105 atoms): 115 to 315 s each on 16 vCPUs (AMD EPYC).", "levels of the glass in the DFT code, once with HSE06 and twice with dielectric-dependent PBE0, 6 runs (105 atoms): 266 to 938 s each on 16 vCPUs (AMD EPYC, Intel Xeon).", "melt and quench of the insulator on the channel with PET-MAD, 10 runs (287 atoms): 831 to 2,193 s each on 16 vCPUs (AMD EPYC, Intel Xeon).", "r²SCAN relaxation of the stack in the DFT code, 10 runs (377 atoms): 356 to 1,057 s each on 16 vCPUs (AMD EPYC, Intel Xeon)."]}